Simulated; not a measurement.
{"formula": "Ag3SbS3", "space_group": "R3c", "property": "infrared spectrum", "method": {"name": "r²SCAN+rVV10, from the harmonic vibrations at Γ and the Born charges, with the response to a field in r²SCAN", "program": "dft", "known_error": "In our tests of r²SCAN on 200 measured infrared and Raman lines of 41 crystals, half of the frequencies were within 1.6% and nine in ten within 7%, soft ones worst, but no intensity was compared with a measurement."}, "notes": ["By symmetry, the optical modes are 6A1 + 13E, seen in both Raman and infrared spectra; and 7A2, seen in neither.", "Only a few kinds of bond are examined in naming a mode's motion, so it may also stretch others.", "The lines are at their harmonic, transverse frequencies. Stability away from Γ wasn't calculated. Intensities are areas, averaged over directions and for a mole of the formula as it's written. A relative one has the largest as 100, and is null where symmetry forbids the line. Brackets give the direction of the field that is absorbed. Only the main shares of the kinetic energy are given.", "The values leave out spin–orbit coupling.", "The remaining notes are on the crystal's structure and ground state.", "A real form can lie above another if it is made at high pressure or temperature. DFT can also misrank two forms, as r²SCAN puts rutile above anatase, and hcp Co above bcc.", "r²SCAN+rVV10 puts Cu's and Ag's filled d levels too high, so such a compound's gap is typically 0.6 to 1.1 eV too narrow, and can close."], "caution": "Some of these results are doubtful; see the notes after them.", "values": {"infrared_active_lines": 19, "strongest_line_cm-1": 248, "its_intensity_km_per_mol": 509, "total_intensity_km_per_mol": 1389, "highest_polar_longitudinal_frequency_cm-1": 328, "lines": [{"frequency_cm-1": 15, "symmetry": "E (⊥ c)", "relative_intensity": 2, "raman_active": true, "kinetic_energy": "Ag 87%"}, {"frequency_cm-1": 22, "symmetry": "A2", "relative_intensity": null, "raman_active": false, "kinetic_energy": "Ag 98%"}, {"frequency_cm-1": 32, "symmetry": "E (⊥ c)", "relative_intensity": 0, "raman_active": true, "kinetic_energy": "Ag 98%"}, {"frequency_cm-1": 32, "symmetry": "A1 (∥ c)", "relative_intensity": 2, "raman_active": true, "kinetic_energy": "Ag 92%"}, {"frequency_cm-1": 42, "symmetry": "E (⊥ c)", "relative_intensity": 2, "raman_active": true, "kinetic_energy": "Ag 81%"}, {"frequency_cm-1": 44, "symmetry": "A2", "relative_intensity": null, "raman_active": false, "kinetic_energy": "Ag 92%"}, {"frequency_cm-1": 45, "symmetry": "A1 (∥ c)", "relative_intensity": 0, "raman_active": true, "kinetic_energy": "Ag 85%"}, {"frequency_cm-1": 46, "symmetry": "E (⊥ c)", "relative_intensity": 1, "raman_active": true, "kinetic_energy": "Ag 84%"}, {"frequency_cm-1": 58, "symmetry": "A2", "relative_intensity": null, "raman_active": false, "kinetic_energy": "Ag 52%, Sb 25%, S 23%"}, {"frequency_cm-1": 65, "symmetry": "E (⊥ c)", "relative_intensity": 0, "raman_active": true, "kinetic_energy": "Ag 58%, Sb 27%"}, {"frequency_cm-1": 89, "symmetry": "E (⊥ c)", "relative_intensity": 1, "raman_active": true, "kinetic_energy": "Ag 42%, Sb 36%, S 22%"}, {"frequency_cm-1": 103, "symmetry": "E (⊥ c)", "relative_intensity": 4, "raman_active": true, "kinetic_energy": "Sb 53%, Ag 27%, S 20%"}, {"frequency_cm-1": 115, "symmetry": "A1 (∥ c)", "relative_intensity": 1, "raman_active": true, "kinetic_energy": "Sb 51%, Ag 36%"}, {"frequency_cm-1": 125, "symmetry": "A2", "relative_intensity": null, "raman_active": false, "kinetic_energy": "Sb 55%, Ag 34%"}, {"frequency_cm-1": 193, "symmetry": "A1 (∥ c)", "relative_intensity": 0, "raman_active": true, "kinetic_energy": "S 96%", "motion": "stretches Ag–S"}, {"frequency_cm-1": 231, "symmetry": "E (⊥ c)", "relative_intensity": 0, "raman_active": true, "kinetic_energy": "S 95%", "motion": "stretches Ag–S"}, {"frequency_cm-1": 235, "symmetry": "E (⊥ c)", "relative_intensity": 7, "raman_active": true, "kinetic_energy": "S 90%", "motion": "stretches Ag–S"}, {"frequency_cm-1": 242, "symmetry": "A2", "relative_intensity": null, "raman_active": false, "kinetic_energy": "S 97%", "motion": "stretches Ag–S"}, {"frequency_cm-1": 248, "symmetry": "E (⊥ c)", "relative_intensity": 100, "raman_active": true, "kinetic_energy": "S 70%, Ag 17%", "motion": "stretches Ag–S"}, {"frequency_cm-1": 270, "symmetry": "A2", "relative_intensity": null, "raman_active": false, "kinetic_energy": "S 79%, Ag 21%", "motion": "stretches Ag–S"}, {"frequency_cm-1": 271, "symmetry": "A1 (∥ c)", "relative_intensity": 32, "raman_active": true, "kinetic_energy": "S 73%, Ag 25%", "motion": "stretches Ag–S"}, {"frequency_cm-1": 275, "symmetry": "E (⊥ c)", "relative_intensity": 1, "raman_active": true, "kinetic_energy": "S 78%, Ag 21%", "motion": "stretches Ag–S"}, {"frequency_cm-1": 299, "symmetry": "E (⊥ c)", "relative_intensity": 65, "raman_active": true, "kinetic_energy": "S 84%", "motion": "stretches Sb–S"}, {"frequency_cm-1": 315, "symmetry": "A1 (∥ c)", "relative_intensity": 30, "raman_active": true, "kinetic_energy": "S 90%", "motion": "stretches Sb–S"}, {"frequency_cm-1": 318, "symmetry": "E (⊥ c)", "relative_intensity": 22, "raman_active": true, "kinetic_energy": "S 84%", "motion": "stretches Ag–S and Sb–S"}, {"frequency_cm-1": 333, "symmetry": "A2", "relative_intensity": null, "raman_active": false, "kinetic_energy": "S 86%", "motion": "stretches Sb–S"}]}, "structure": {"cell": {"a": 10.848, "c": 9.029}, "sites": [["Ag", "18b", 0.0858, 0.3784, 0], ["Sb", "6a", 0, 0, 0.5259], ["S", "18b", 0.1004, 0.2253, 0.6674]], "relaxed_in": "r²SCAN+rVV10", "starting_structure": "a calculated one from the Materials Project"}, "measured": ["The measured highest infrared-active phonon that isn't an LO mode is 322 cm⁻¹, seen as a shoulder, at liquid-nitrogen temperature, by infrared spectroscopy, on a powder in a CsI pellet (Soptrajanov et al., Neues Jahrbuch für Mineralogie, Abhandlungen, 1993).", "A measured frequency includes anharmonicity, which a harmonic one leaves out, and a mode that the measurement doesn't see can lie higher."], "ground_state": {"method": "r²SCAN+rVV10", "program": "dft", "energy_above_hull_meV_per_atom": 15, "magnetic_order": "none"}, "notes_on_the_results": {"notes": ["The Born charges, as means over directions and each element's atoms, are 0.92 for Ag, 2.82 for Sb and −1.85 for S. A line's dipole needn't follow from the mean Born charges, since their principal values run from 0.59 to 1.12 for Ag and from −2.97 to −1.16 for S.", "The polar mode at 15 cm⁻¹ is so soft that a small error in the forces would move it far.", "The lowest vibration at Γ, at 15 cm⁻¹, is too near zero to tell whether the crystal would distort.", "The remaining notes are on the crystal's structure and ground state.", "The crystal's relaxation moved far from the starting structure.", "The crystal lies 15 meV per atom above another structure of this formula, a measured one (COD 9009268) in space group P2_1/c."]}, "run_times": {"this_property": ["r²SCAN+rVV10 finite-difference Γ-point phonons with their ground state (14 atoms, 54 k-points): 82 s on 16 vCPUs (AMD EPYC).", "r²SCAN DFPT permittivity and Born charges with their ground state (14 atoms, 54 k-points, further k-points of its own for the field's response): 31 s on 16 vCPUs (AMD EPYC).", "Together these used 30 vCPU-minutes."]}}